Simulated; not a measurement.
{"step": "AlH2(Me-amd)* → AlH2* + Me-amd*", "abbreviations": {"Me-amd": "N,N'-dimethylacetamidinate, C4H9N2"}, "face": "Ru(0001)", "about": "Part of a network of reactions for the thermal atomic layer deposition of Ru on itself. The slab was cut from the crystal at rev-vdW-DF2's lattice (a = 2.711, c = 4.276 Å), and is 6.4 Å thick, with its lowest 50% of atoms held. In rev-vdW-DF2's tests of this slab with Cl, CO and an adatom, a finer k-mesh than the energies' moved an energy of adsorption by up to 0.01 eV (0.5%), a wider cell (where the site was the same) by 0.01 eV (0.6%), and more held layers by 0.07 eV (3.3%), where the percentages are of those energies' mean size.", "method": "Plane-wave PAW DFT in our DFT code. rev-vdW-DF2 made the structures and vibrations, from starts that learned potentials proposed, and r²SCAN+rVV10, optB88-vdW and RPBE are single points on those structures. optB88-vdW is close kin to rev-vdW-DF2, so their agreement shows little, and RPBE has no dispersion, so it binds large fragments too weakly. A star marks what is adsorbed. Each fragment is alone in its cell on a clean face, where a film that grows is crowded and rough. Energies are electronic, with no zero-point energy unless they say so. The slab is Ru64, with its lowest 32 atoms held, in a cell of 1.02 nm² by 25 Å, with a dipole correction. Its k-mesh is 2×2 shifted for structures and 3×3 shifted for energies, which are extrapolated from a Gaussian smearing of 0.2 eV. Each energy had a search for lower electronic states. rev-vdW-DF2's also tested for a magnet, and the other methods have spin only where it found one. Wavenumbers are with the slab held still, so by the reduced mass the stretch of a bond to one of its atoms is too low, by up to about half where that atom is much the lighter. Reactants and products are each at their lowest found, and apart, from runs that aren't among those timed here. Free molecules and solids were relaxed in rev-vdW-DF2 too, in cells and meshes of their own, and each method has one cutoff for them and the slab. Atoms count as bonded within 1.22 times the sum of their covalent radii plus 0.1 Å, and hollows of different stacking aren't told apart.", "search": "The learned potential PET-MAD began 32 scans, and refined the lowest, which it also tried at 24 other places. Another learned potential climbed from 32 copies of the lowest tops. DFT tried 3 of the lowest paths, and a lower one may exist. Moves between sites and conformers are taken to be faster than the step. One calculator jumped between all these structures, which is the likely cause of any warning on its trajectory's energy.", "known_errors": ["Against 15 barriers of small molecules on Ru, Rh, Ir and NiAl, derived from measurements (three are those of functionals that match molecular beams, one of them RPBE), the mean absolute error was 0.41 eV (46% of the mean size) in rev-vdW-DF2, 0.50 (55%) in r²SCAN+rVV10, 0.35 (39%) in optB88-vdW and 0.16 (18%) in RPBE. On average rev-vdW-DF2 put the 7 from the gas 0.56 eV (77%) too low, the 5 splittings on the surface 0.29 eV (31%) too low and the 3 recombinations 0.28 eV (22%) too high. In rev-vdW-DF2, 29 differences between them of over 0.2 eV (0.87 on average) were 58% off, and 86% had the right sign. So rev-vdW-DF2 missed our pass mark (0.2 eV and 25%, with differences under 50% off and 85% right in sign). RPBE met it. Trends between faces are barely tested. No measured case had a halogen, a precursor or a large ligand, or was on Mo or a silicide.", "In all 26 whole reactions that were checked against tabulated enthalpies (of metal halides, carbonyls and RuO₄), all four methods put the way from the gaseous precursor to the film too far uphill, by a mean 1.6 to 1.9 eV a molecule (47% to 57% of the mean size). Their spread doesn't show this error, and how it's shared among the steps is unknown.", "A random 162 steps were searched again on PET-MAD alone, about three times as hard and from another seed. In rev-vdW-DF2 its top was over 0.1 eV lower (about 14% of a typical barrier) in 24, and that much higher in 11. Only 10 of the lower ones were converged saddles that lead to the products, and those were at most 0.5 eV lower.", "As a test of the program alone, VASP made r²SCAN+rVV10 single points on the same structures for 1099 steps of smaller fragments without spin. Its barriers differed from our DFT code's by a mean 0.004 eV (0.6% of their mean size), and by at most 0.03."], "outcome": "The top is a saddle that was converged on DFT's forces, with a negative curvature along its mode. DFT relaxations from its two sides gave the structures before and after it. Those could stop at 0.05 eV/Å, so either may be a shelf and no true minimum.", "top_above_the_reactants_eV": {"rev-vdW-DF2": 0.49, "r²SCAN+rVV10": 0.55, "optB88-vdW": 0.5, "RPBE": 1.36, "range": "0.87 eV, 120% of their mean size (0.06 eV without RPBE)"}, "top_above_the_free_molecule_eV": {"rev-vdW-DF2": -3.12, "r²SCAN+rVV10": -3.55, "optB88-vdW": -3.0, "RPBE": -1.26, "range": "2.29 eV, 84% of their mean size (0.55 eV without RPBE)", "signs": "agree"}, "reaction_energy_eV": {"rev-vdW-DF2": 0.3, "r²SCAN+rVV10": 0.3, "optB88-vdW": 0.37, "RPBE": 1.22, "range": "0.92 eV, 168% of their mean size (0.07 eV without RPBE)", "signs": "agree"}, "rates": {"about": "By transition-state theory, at kT/h over the highest in free energy of the top and the two sides, with no tunnelling, diffusion or count of equivalent paths. Where two fragments meet, a constant is per site, and is to be multiplied by both coverages. The adsorbate's atoms vibrate harmonically on a rigid slab, with imaginary modes and those under 50 cm⁻¹ raised to that, which understates the entropy of what is loosely bound.", "°C": [200, 300, 400], "forward": {"rev-vdW-DF2_zero_point_change_to_the_top_eV": 0.0, "rev-vdW-DF2_prefactor_over_the_top_at_300_°C_per_s": "2.5e+10", "log10_rate_constant_per_s": {"rev-vdW-DF2": [5.2, 6.1, 6.7], "r²SCAN+rVV10": [4.6, 5.6, 6.2], "optB88-vdW": [5.1, 6.0, 6.6], "RPBE": [-4.1, -1.6, 0.1], "range": [9.3, 7.7, 6.6], "range_without_RPBE": [0.6, 0.5, 0.5]}}, "backward": {"rev-vdW-DF2_zero_point_change_to_the_top_eV": 0.02, "rev-vdW-DF2_prefactor_over_the_top_at_300_°C_per_s": "1.3e+12", "log10_rate_constant_per_s": {"rev-vdW-DF2": [9.9, 10.3, 10.6], "r²SCAN+rVV10": [9.3, 9.8, 10.1], "optB88-vdW": [10.5, 10.8, 11.0], "RPBE": [10.3, 10.6, 10.8], "range": [1.2, 1.0, 0.9], "range_without_RPBE": [1.2, 1.0, 0.9]}}, "from_the_gas": {"about": "Of an ideal gas that is trapped at every collision, and then either leaves or takes this step, on 15 sites a nm².", "collisions_per_site_and_s_at_10_Pa": [7600.0, 6900.0, 6300.0], "log10_chance_per_collision": {"rev-vdW-DF2": [0.0, 0.0, 0.0], "r²SCAN+rVV10": [0.0, 0.0, 0.0], "optB88-vdW": [0.0, 0.0, 0.0], "RPBE": [0.0, 0.0, 0.0], "range": [0.0, 0.0, 0.0], "range_without_RPBE": [0.0, 0.0, 0.0]}}}, "in_rev-vdW-DF2": {"apart": {"AlH2(Me-amd)*": "Al to 3 Ru; H to 1 Ru (×2)", "AlH2*": "Al to 3 Ru; H to 1 Ru", "Me-amd*": "N to 2 Ru; N to 1 Ru"}, "along_the_path": {"before": {"eV_against_the_top_on_the_structures_mesh": -0.22, "parting_Al1–N12_Å": 2.06, "bonded": "Al to 3 Ru; N to 1 Ru (×2); H to 1 Ru"}, "top": {"eV_against_the_top_on_the_structures_mesh": 0.0, "parting_Al1–N12_Å": 2.78, "bonded": "Al to 3 Ru; N to 1 Ru (×2); H to 1 Ru"}, "after": {"eV_against_the_top_on_the_structures_mesh": -0.06, "parting_Al1–N12_Å": 3.4, "bonded": "Al to 3 Ru; N to 1 Ru (×2); H to 1 Ru"}}, "at_the_top": {"bonds_to_the_slab_Å": {"Al1–Ru(s)": [2.47, 2.49, 2.85], "N6–Ru(s)": [2.09], "N12–Ru(s)": [2.1], "H17–Ru(s)": [1.69]}, "own_bonds_Å": {"C2–N6": 1.47, "N6–C7": 1.33, "C7–C8": 1.51, "C7–N12": 1.35, "N12–C13": 1.47, "Al1–H17": 1.89, "Al1–H18": 1.6}, "bader_charge_e": 0.35, "bader_charges_e": {"Al1": 1.86, "C2": 0.32, "N6": -1.09, "C7": 0.99, "C8": 0.01, "N12": -1.11, "C13": 0.31}, "work_function_eV": {"clean": 5.3, "with_it": 4.09}, "d_band_centre_of_the_bonded_atoms_when_clean_eV": -1.46, "largest_move_of_a_slab_atom_Å": 0.08, "wavenumbers_cm-1": "111i 58 77 98 107 124 175 189 209 243 247 255 290 322 371 441 452 460 480 521 545 618 808 821 956 1000 1016 1064 1073 1088 1118 1124 1339 1353 1364 1390 1403 1414 1419 1422 1433 1458 1474 1681 1829 2879 2881 2932 2935 2953 2968 2970 3018 3079", "structure_Å": "Al1 0.00 0.00 2.02; C2 0.44 4.54 2.93; H3 1.13 5.34 3.26; H4 -0.34 5.01 2.31; H5 -0.07 4.11 3.81; N6 1.12 3.51 2.14; C7 1.85 2.61 2.80; C8 2.16 2.79 4.27; H9 1.97 3.81 4.60; H10 3.22 2.57 4.46; H11 1.56 2.10 4.88; N12 2.33 1.51 2.16; C13 3.21 0.62 2.92; H14 2.79 0.36 3.91; H15 3.33 -0.32 2.36; H16 4.21 1.06 3.06; H17 1.29 -1.34 1.69; H18 -0.07 0.03 3.62; Ru(s) -1.75 -1.05 0.03; Ru(s) 1.03 -1.10 0.04; Ru(s) -0.42 1.32 -0.02; Ru(s) 0.99 3.64 0.06; Ru(s) 2.35 1.33 0.07"}}, "notes": ["No barrier was sought between the gas and its adsorbed state."], "run_times": ["a search for a fragment's poses with the learned potential PET-MAD (82 atoms): 726 s on 16 vCPUs (AMD EPYC).", "a search for a step's saddles with the learned potential PET-MAD (82 atoms): 1,163 s on 16 vCPUs (AMD EPYC).", "rev-vdW-DF2 search for a saddle and its ends in our DFT code, with the learned potential PET-MAD choosing the steps, 2 runs (82 atoms): 322 to 429 s each on 16 vCPUs (AMD EPYC).", "rev-vdW-DF2 relaxation of a slab in our DFT code (64 atoms): 29 s on 16 vCPUs (AMD EPYC).", "rev-vdW-DF2 single point on a slab in our DFT code, with a search for lower electronic states, 3 runs (64 to 82 atoms): 18 to 1,066 s each on 16 vCPUs (AMD EPYC, Intel Xeon).", "r²SCAN+rVV10 single point on a slab in our DFT code, with a search for lower electronic states, 2 runs (64 to 82 atoms): 115 to 363 s each on 16 vCPUs (AMD EPYC, Intel Xeon).", "optB88-vdW single point on a slab in our DFT code, with a search for lower electronic states, 2 runs (64 to 82 atoms): 35 to 71 s each on 16 vCPUs (AMD EPYC, Intel Xeon).", "RPBE single point on a slab in our DFT code, with a search for lower electronic states, 2 runs (64 to 82 atoms): 31 to 101 s each on 16 vCPUs (AMD EPYC, Intel Xeon).", "searches for saddles and their ends with a learned potential, and not DFT (82 atoms): 21 s on one shared H100.", "rev-vdW-DF2 force constants of an adsorbate by finite differences in our DFT code, 3 runs (82 atoms): 788 to 2,622 s each on 16 vCPUs (Intel Xeon)."]}